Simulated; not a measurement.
{"series": "Core levels after adsorption of the compounds MCl4 on bare Mo(110)", "what_changes": "the central atom M", "about": "These values are gathered from the members' own records, and the series may have further members that aren't given here. A pair of members is compared in the methods that have both. The methods disagree on it if two put it in opposite orders, each by more than any stated margin, and it's otherwise too close to tell if one is within that margin. Signs are counted likewise. A percentage is null where the mean size is within the margin. Agreement between methods doesn't show that they're right.", "quantities": [{"quantity": "shift of the named atom's line from the free molecule's, in eV", "methods_and_checks": ["Plane-wave PAW DFT in VASP 6.6.1, as the difference of total energies with and without a core hole, corrected on a surface for the hole's periodic images. Each functional takes the same structure, which r²SCAN+rVV10 in our DFT code relaxed, mostly from a learned potential's proposal. Each element's binding energies are tied to one measured line, so the functionals' agreement on their size shows little, and it's their changes between members that test them. The runs have a frozen core, and on our test molecules r²SCAN's 2p shifts of Al, Si, P and S were on average 6 to 7% larger than all-electron PySCF's, by up to 0.6 eV, and some metals' were off by as large a share or more. A small shift whose initial- and final-state parts nearly cancel can be off by a larger one. A member with unlike atoms of an element gives the sort that its note names. Unless the quantity names an element, that atom can be of another element from one member to the next, as the one that binds comes first. Outside metals each face has its own zero, its vacuum level, so a change of binding energy between faces includes that of their potentials, and spectra wouldn't show it as it stands. Members can differ in their site and coverage, and their own records have the known errors."], "members": [{"member": "SiCl4", "note": "2p3/2 of Si in SiCl4, bonded to 4 Cl; counted from free SiCl4's Si bonded to 4 Cl; its sort is unchecked against measurements", "r²SCAN": -2.29, "RPBE": -2.49, "PBEsol": -2.26}, {"member": "TiCl4", "note": "2p3/2 of Ti in TiCl4, bonded to 4 Cl, and to 2 Mo of the surface; counted from free TiCl4's Ti bonded to 4 Cl; its own record has a doubt; its sort is unchecked against measurements. The runs have no spin, and for such a Ti cases with and without spin compare poorly.", "RPBE": -5.99, "PBEsol": -5.65}, {"member": "HfCl4", "note": "4f7/2 of Hf in HfCl4, bonded to 4 Cl, and to 4 Mo of the surface; counted from free HfCl4's Hf bonded to 4 Cl; its sort is unchecked against measurements", "r²SCAN": -4.44, "RPBE": -4.34, "PBEsol": -4.07}]}, {"quantity": "Cl 2p3/2 binding energy from the Fermi level, in eV", "methods_and_checks": ["Plane-wave PAW DFT in VASP 6.6.1, as the difference of total energies with and without a core hole, corrected on a surface for the hole's periodic images. Each functional takes the same structure, which r²SCAN+rVV10 in our DFT code relaxed, mostly from a learned potential's proposal. Each element's binding energies are tied to one measured line, so the functionals' agreement on their size shows little, and it's their changes between members that test them. The runs have a frozen core, and on our test molecules r²SCAN's 2p shifts of Al, Si, P and S were on average 6 to 7% larger than all-electron PySCF's, by up to 0.6 eV, and some metals' were off by as large a share or more. A small shift whose initial- and final-state parts nearly cancel can be off by a larger one. A member with unlike atoms of an element gives the sort that its note names. Unless the quantity names an element, that atom can be of another element from one member to the next, as the one that binds comes first. Outside metals each face has its own zero, its vacuum level, so a change of binding energy between faces includes that of their potentials, and spectra wouldn't show it as it stands. Members can differ in their site and coverage, and their own records have the known errors."], "members": [{"member": "SiCl4", "note": "2p3/2 of Cl in SiCl4, bonded to Si, and to Mo of the surface; its sort is unchecked against measurements", "r²SCAN": 200.88, "RPBE": 200.71, "PBEsol": 200.69}, {"member": "TiCl4", "note": "2p3/2 of Cl in TiCl4, bonded to Ti, and to 3 Mo of the surface; its own record has a doubt; its sort is unchecked against measurements", "r²SCAN": 199.58, "RPBE": 199.57, "PBEsol": 199.62}, {"member": "HfCl4", "note": "2p3/2 of Cl in HfCl4, bonded to Hf, and to 2 Mo of the surface; its sort is unchecked against measurements", "r²SCAN": 199.56, "RPBE": 199.54, "PBEsol": 199.57}], "agreement": {"margin": 0.1, "all methods": {"on_each_member's_sign": {"agree": 3, "disagree": 0}, "on_each_pair's_order": {"agree": 2, "disagree": 0, "too_close_to_tell": 1}}, "RPBE against r²SCAN": {"on_each_member's_sign": {"agree": 3, "disagree": 0}, "on_each_pair's_order": {"agree": 2, "disagree": 0, "too_close_to_tell": 1}, "mean_difference": -0.0667, "mean_absolute_difference_as_percent_of_the_mean_size": 0.0, "mean_absolute_difference_in_changes_between_members_as_percent_of_their_mean_size": 12.1}, "PBEsol against r²SCAN": {"on_each_member's_sign": {"agree": 3, "disagree": 0}, "on_each_pair's_order": {"agree": 2, "disagree": 0, "too_close_to_tell": 1}, "mean_difference": -0.0467, "mean_absolute_difference_as_percent_of_the_mean_size": 0.0, "mean_absolute_difference_in_changes_between_members_as_percent_of_their_mean_size": 17.4}}}, {"quantity": "shift from the substrate's own line, of a surface atom that the species has changed, in eV", "methods_and_checks": ["Plane-wave PAW DFT in VASP 6.6.1, as the difference of total energies with and without a core hole, corrected on a surface for the hole's periodic images. Each functional takes the same structure, which r²SCAN+rVV10 in our DFT code relaxed, mostly from a learned potential's proposal. Each element's binding energies are tied to one measured line, so the functionals' agreement on their size shows little, and it's their changes between members that test them. The runs have a frozen core, and on our test molecules r²SCAN's 2p shifts of Al, Si, P and S were on average 6 to 7% larger than all-electron PySCF's, by up to 0.6 eV, and some metals' were off by as large a share or more. A small shift whose initial- and final-state parts nearly cancel can be off by a larger one. A member with unlike atoms of an element gives the sort that its note names. Unless the quantity names an element, that atom can be of another element from one member to the next, as the one that binds comes first. Outside metals each face has its own zero, its vacuum level, so a change of binding energy between faces includes that of their potentials, and spectra wouldn't show it as it stands. Members can differ in their site and coverage, and their own records have the known errors."], "members": [{"member": "SiCl4", "note": "3d5/2 of surface Mo bonded to 10 Mo, and to Cl of the species; its sort is unchecked against measurements", "r²SCAN": -0.17, "RPBE": -0.18, "PBEsol": -0.17}, {"member": "TiCl4", "note": "3d5/2 of surface Mo bonded to 10 Mo, and to Cl and Ti of the species; its own record has a doubt; its sort is unchecked against measurements", "r²SCAN": -0.37, "RPBE": -0.35, "PBEsol": -0.35}, {"member": "HfCl4", "note": "3d5/2 of surface Mo bonded to 10 Mo, and to Cl and Hf of the species; its sort is unchecked against measurements", "r²SCAN": -0.13, "RPBE": -0.14, "PBEsol": -0.13}], "agreement": {"margin": 0.1, "all methods": {"on_each_member's_sign": {"agree": 3, "disagree": 0}, "on_each_pair's_order": {"agree": 2, "disagree": 0, "too_close_to_tell": 1}}, "RPBE against r²SCAN": {"on_each_member's_sign": {"agree": 3, "disagree": 0}, "on_each_pair's_order": {"agree": 2, "disagree": 0, "too_close_to_tell": 1}, "mean_difference": 0.0, "mean_absolute_difference_as_percent_of_the_mean_size": 6.0, "mean_absolute_difference_in_changes_between_members_as_percent_of_their_mean_size": 12.5}, "PBEsol against r²SCAN": {"on_each_member's_sign": {"agree": 3, "disagree": 0}, "on_each_pair's_order": {"agree": 2, "disagree": 0, "too_close_to_tell": 1}, "mean_difference": 0.00667, "mean_absolute_difference_as_percent_of_the_mean_size": 3.0, "mean_absolute_difference_in_changes_between_members_as_percent_of_their_mean_size": 8.3}}}]}